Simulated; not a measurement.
{"formula": "TlDySe2", "space_group": "R-3m", "property": "point defect", "of": {"defect": "Pb on Tl's site"}, "method": {"name": "r²SCAN+rVV10 supercell at one k-point, searched from several starting structures in PBEsol, corrected for its size, and set against HSE06's band edges", "program": "VASP 6.6.1, with our DFT code for the band edges and the permittivity, and pydefect 0.10.1 for the correction"}, "notes": ["Charges from +1 to −1 were calculated, in a supercell of 48 atoms whose images lie 11.5 Å apart. There, at one mean-value k-point, away from Γ, VASP relaxed eleven defect structures with PBEsol, and then, with r²SCAN+rVV10, the best at each charge that the defect held. A relaxation stops, often at its first step in the second functional, once it is predicted to gain under 4 meV more in the first or 8 meV in the second, and that gain is counted. One that runs out of steps may have up to 50 meV left. The size correction (after Kumagai and Oba) uses a static permittivity of 19 to 25 by axis.", "Spin–orbit coupling is left out, and could move a level in the 6p shell of Pb by half an eV or more, though hardly one in its 6s shell.", "Only the nearest neighbours are listed, so longer bonds may be left out.", "The remaining notes are on the crystal's structure and ground state.", "Dy is calculated as trivalent, with its 4f electrons held in the core, so their moment and levels are left out. Its PAW file is pslibrary's, regenerated with an added f projector that was set by agreement with VASP.", "The gap in r²SCAN+rVV10 is typically 20 to 30% too narrow, by our tests.", "The ground state's values with spin–orbit coupling are our DFT code's without it, plus the changes that VASP finds in r²SCAN, since our DFT code can't add it with our PAW files that hold 4f electrons in the core."], "caution": "Some of these results are doubtful; see the notes after them.", "structure": {"cell": {"a": 4.127, "c": 23.085}, "sites": [["Tl", "3a", 0, 0, 0], ["Dy", "3b", 0, 0, 0.5], ["Se", "6c", 0, 0, 0.2353]], "relaxed_in": "r²SCAN+rVV10", "starting_structure": "a calculated one from the Materials Project"}, "values": {"host_band_gap_eV": 1.7, "stable_charges": [1, 0], "further_charges_may_be_stable": true, "transition_levels": [{"charges": "+1/0", "above_valence_band_eV": 1.21, "below_conduction_band_eV": 0.49}], "formation_energy_with_fermi_level_at_valence_band_top_eV": {"+1": -0.12, "0": 1.09}, "formation_energy_with_fermi_level_in_mid_gap_eV": 0.73, "growth_for_these_energies": {"favours_the_defect": "most", "chemical_potentials_from_elements_at_0_K_eV": {"Pb": 0.0, "Tl": -0.26}, "in_equilibrium_with": ["elemental Pb", "solid Dy₂Se₃ from the Materials Project", "solid PbSe from the Materials Project"]}, "unpaired_electrons": {"+1": 0, "0": 1}, "capture_of_a_carrier": {"charge_before": 0, "captures": "hole", "zero_phonon_line_eV": 1.21, "relaxation_energy_eV": 0.61, "mean_phonon_energy_meV": 10, "huang_rhys_factor": 59.3, "classical_barrier_to_nonradiative_capture_eV": 0.15, "emission_peak_if_radiative_eV": 0.6, "emission_width_at_300_K_eV": 0.42}}, "ground_state": {"method": "r²SCAN+rVV10", "program": "our DFT code", "energy_above_hull_meV_per_atom": 0, "magnetic_order_without_4f_moments": "none"}, "notes_on_the_results": {"notes": ["Aligned by the mean electrostatic potential, HSE06's valence-band top lies 0.10 eV below r²SCAN+rVV10's, and its conduction-band bottom 0.16 eV above r²SCAN+rVV10's, whose gap is 1.44 eV with the supercell's settings. These values leave out spin–orbit coupling, which narrows the ground state's gap by 0.09 eV. The 4f electrons of Dy are held in the core, so any band edge, level or trapping that they would bring is left out. Unless it is said below, a deep level stays put while those edges move, so its depth changes by that edge's shift.", "It isn't clear whether one of its orbitals shifts with a band edge from r²SCAN to HSE06, which leaves its acceptor level (between 1.35 and 1.70 eV above the valence-band top) unsettled.", "At a charge of +1, it has 6 Se at 3.15 to 3.18 Å, where Tl had 6 Se at 3.29 Å. At a charge of 0, with one unpaired electron and 45% of the atoms' spin on one Pb, it has 6 Se at 2.98 to 3.60 Å, where Tl had 6 Se at 3.29 Å, and lies 0.5 Å off the site.", "At a charge of 0 the defect can capture a hole from the valence-band top, which frees 1.21 eV. The atoms then move, by 10.2 amu^½ Å in mass-weighted distance, and give 0.61 eV to phonons, so the emission peaks at 0.60 eV. Of that relaxation, 0.15 eV is the correction for the cell's size, mostly for the ions' polarisation beyond it. The motion and its forces are only those within the cell. By the forces that set off that motion, the phonons' mean energy is 10 meV, and so the Huang–Rhys factor is 59. That makes the band 0.19 eV wide at half its height in the cold, and 0.42 eV at 300 K. The two states' parabolas cross 0.15 eV up, which is the classical barrier to capture without light. Any error in HSE06's gap passes into these energies. Stiff modes rule the phonons' mean energy, so the Huang–Rhys factor is a lower bound. In our tests in GaN, this method's emission peaks were 0.15 to 0.9 eV too low.", "These further numbers aren't settled. A state at a charge of −1 isn't counted, since a carrier is too loosely held for this method to be trusted on its energy. If it is counted, then by r²SCAN+rVV10's own states, at +1, 0 and −1, (0/−1) lies 0.03 eV below the conduction-band bottom. A carrier in a wide orbital is counted from its band edge there, and moves with it from r²SCAN to HSE06. The energy of so spread an electron depends on the cell. At its one k-point, the perfect crystal's lowest empty level lies 0.05 eV above the conduction-band bottom.", "With the Fermi level less than 0.12 eV above the valence-band top its energy is below zero, so it would form until it had pushed the Fermi level back."], "on_the_method": {"known_error": "Twenty donors' levels were 0.15 eV from measured ones on average, but the seven deeper than 0.1 eV were 0.4 off and the worst 1.4; formation energies were 0.5 eV off for Schottky and Frenkel pairs, nearly all in halides, and a like calculation of neutral oxygen vacancies was 0.8 eV off."}}, "run_times": {"this_property": ["Our DFT code, r²SCAN single point, 2 runs (4 atoms): 5 s (100 k-points) and 6 s (392 k-points) on 4 vCPUs (AMD EPYC).", "Our DFT code, r²SCAN single point with band energies, 4 runs (4 atoms): from 5 s (100 k-points, bands at 26 k-points) to 7 s (196 k-points, bands at 4 k-points) on 4 vCPUs, summing to 23 s.", "Our DFT code, HSE06 single point with band energies (4 atoms, 196 k-points, bands at 3 k-points): 51 s on 16 vCPUs (Intel Xeon).", "Our DFT code, r²SCAN DFPT Γ-point phonons, permittivity and Born charges with their ground state (4 atoms, 196 k-points, 256-point k-mesh for the field's response in a reduced basis, 2,376-point k-mesh for the sum of the electric susceptibility): 2.6 min on 16 vCPUs (Intel Xeon).", "pydefect, finite-size charge corrections, 15 runs: 2 to 4 s each on 4 vCPUs, summing to 37 s.", "Its runs, timed or not, include those on the perfect crystal, and any on an element, but not those behind its hull of competing phases."]}}